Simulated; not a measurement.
{"formula": "Mg2Pt3Al2", "space_group": "R-3m", "property": "electric field gradients and quadrupole couplings", "method": {"name": "r²SCAN", "program": "dft", "known_error": "These runs use's own PAW data, which differ from the ground state's."}, "notes": ["The gradients are for atoms at rest. Vzz is the tensor's principal value of largest size. A coupling is the size of eQVzz/h, for the isotope's tabulated quadrupole moment Q (Stone, IAEA, INDC(NDS)-0833, 2021). A site's number counts its element's sites in the structure's order.", "Spin–orbit coupling is left out, which can move the gradients at and beside Pt. In our tests it moved some heavy elements' by next to nothing, and Bi's in Bi₂Se₃ by over half."], "caution": "Some of these results are doubtful; see the notes after them.", "values": {"sites": {"Mg": {"Vzz_1e21_V_per_m2": -1.36, "asymmetry": 0.0, "isotope": "25Mg", "quadrupole_coupling_size_MHz": 6.55, "highest_NQR_line_MHz": 1.96}, "Pt1": {"Vzz_1e21_V_per_m2": 3.62, "asymmetry": 0.0, "Vzz_axis": "along c (towards a neighbouring Mg)"}, "Pt2": {"Vzz_1e21_V_per_m2": -5.43, "asymmetry": 0.0, "Vzz_axis": "along c (along its bonds to Al and Mg)"}, "Al": {"Vzz_1e21_V_per_m2": 2.5, "asymmetry": 0.0, "isotope": "27Al", "quadrupole_coupling_size_MHz": 8.85, "highest_NQR_line_MHz": 2.65}}}, "structure": {"cell": {"a": 4.293, "c": 21.481}, "sites": [["Mg", "6c", 0, 0, 0.13], ["Pt", "3a", 0, 0, 0], ["Pt", "6c", 0, 0, 0.2593], ["Al", "6c", 0, 0, 0.3823]], "relaxed_in": "r²SCAN", "starting_structure": "a calculated one from the Alexandria database"}, "ground_state": {"method": "r²SCAN", "program": "dft", "energy_above_hull_meV_per_atom": 0, "magnetic_order": "none"}, "notes_on_the_results": {"notes": ["By Löwdin's projections in the DFT code, Pt1's d orbitals hold 9.13 electrons, and dxy + dx²−y² − (dxz + dyz)/2 − dz² is −0.08, with z along the axis of Vzz; Pt2's d orbitals hold 9.22 electrons, and dxy + dx²−y² − (dxz + dyz)/2 − dz² is −0.08, with z along the axis of Vzz. These counts move charge from anions to cations, so they compare only between sites with like neighbours, and to about 0.03 electron. A positive imbalance makes Vzz more positive, but uneven p orbitals, which aren't counted, often outweigh it.", "The gradient at Pt1 and Pt2 is what is left of large parts that cancel.", "At Mg and Al, a coarser mesh of k-points may change the gradient by up to a quarter, or by 0.04 × 10²¹ V/m² where it is small.", "We haven't compared a gradient at Pt1 and Pt2 with measurement, so the known error doesn't cover it."]}, "run_times": {"this_property": ["r²SCAN single point with electric field gradients (7 atoms, 4,000 k-points): 61 s on 4 vCPUs (Intel Xeon).", "r²SCAN single point with electric field gradients on a coarser k-mesh as a check (7 atoms, 1,728 k-points): 17 s on 4 vCPUs (Intel Xeon).", "r²SCAN single point (7 atoms, 864 k-points): 15 s on 4 vCPUs (AMD EPYC).", "Together these used 6.2 vCPU-minutes."]}}